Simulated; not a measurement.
{"material": "amorphous Hf₅₃Lu₄₇ oxide", "family": "amorphous high-κ oxides", "design": {"base": "Hf", "second": "Lu", "second_percent": 47, "third": null, "third_percent": 0, "fourth": null, "fourth_percent": 0, "nitrogen": 0}, "nominal_atomic_percent": {"Hf": 19.17, "Lu": 17.0, "O": 63.83}, "method": "One cell of this glass, which learned potentials quenched from the melt and DFT then relaxed. One cell's values scatter about the glass's. Springs kept the hot anions from pairing. So fast a quench leaves more disorder than a real glass has, and the composition may really crystallise or unmix. VASP then calculated the cells in r²SCAN+rVV10 at one k-point, without spin. A cell counts as relaxed if no force is over 0.15 eV/Å. A learned potential proposes how the ions follow a strain or a field, and directions in which it slides are pinned. That can leave one cell's modulus a fifth too high. The moduli are Voigt's averages, an upper bound. Neighbours are counted within 1.32 times the cation's usual distance to its three nearest anions, and their means are over the cations. The mean bond length averages each kind of bond's median. The formation energy is from the elements' crystals and molecules, whose runs had their own cutoff and k-meshes, with no correction. The electrons' responses are plain r²SCAN's. The spectrum is of independent electrons on a finer mesh, with the empty bands raised by HSE06's shift. Tauc's line is fitted where α is 30,000 to 200,000 per cm, and no gap is given where it ends well below the cells' lowest transitions. The index is at 633 nm, from ε∞ in a finite field, with that spectrum's dispersion.", "check_against_measurements": {"summary": "Against measurements on dense films and bulk glasses of oxides and oxynitrides, this method's mean error, and its root-mean-square error in a change, were: density 1% low and 5% (45 cases); Young's modulus 18% low and 21% (29 cases); index 1% high and 3% (34 cases); dielectric constant κ 3% low and 37% (76 cases); Tauc gap 13% low and 23% (31 cases, and 1 with no value). Over amorphous materials of all sorts, they were 1% high and 2% for 50 bond lengths, and 1% high and 13% for 53 coordination numbers. No formation energy or thermal conductivity was compared.", "properties": {"density": {"bar": "met", "least_change_taken_as_resolved": "12%"}, "Young's modulus": {"bar": "missed, with an error in a change of 21% (23% among films), against a bar of 11% and 64% for predicting no change", "least_change_taken_as_resolved": "26%"}, "refractive index": {"bar": "missed, with an error in a change of 4.1% among films, against a bar of 3.5% and 19% for predicting no change", "least_change_taken_as_resolved": "7%"}, "dielectric constant κ": {"bar": "missed, with an error in a change of 37% (45% among films), against a bar of 15% and 90% for predicting no change", "least_change_taken_as_resolved": "57%"}, "Tauc gap": {"bar": "missed, with an error in a change of 23%, against a bar of 9% and 39% for predicting no change", "least_change_taken_as_resolved": "26%"}, "mean bond length": {"bar": "missed, with an error in a change of 2.7% among films, against a bar of 2% and 22% for predicting no change", "least_change_taken_as_resolved": "4%"}, "mean coordination number": {"bar": "missed, with an error in a change of 13% (15% among films), against a bar of 10% and 69% for predicting no change", "least_change_taken_as_resolved": "17%"}}}, "atoms_in_the_cell": {"Hf": 19, "Lu": 16, "O": 62}, "density_g_per_cm3": 9.357, "youngs_modulus_gpa": 134.126, "mean_coordination": 6.229, "mean_bond_length_angstrom": 2.167, "formation_energy_ev_per_atom": -3.761, "static_dielectric_constant": 17.28, "refractive_index": 2.037, "tauc_gap_ev": 5.602, "bulk_modulus_gpa": 105.68, "shear_modulus_gpa": 52.049, "electronic_dielectric_constant": 4.036, "hse06_gap_between_levels_at_gamma_ev": 5.264, "failures": [], "structure_from_the_learned_potential": {"cubic_cell_side_angstrom": 10.887, "positions_angstrom": {"Hf": [[7.693, 10.571, 2.252], [8.535, 2.604, 6.015], [1.016, 8.761, 7.987], [5.447, 3.268, 6.597], [5.355, 8.866, 6.909], [9.587, 7.981, 3.328], [8.308, 4.123, 8.865], [1.013, 6.396, 5.693], [4.4, 0.685, 1.393], [10.423, 0.845, 7.928], [5.281, 3.977, 2.779], [6.837, 6.942, 9.474], [4.082, 8.748, 10.084], [1.692, 0.839, 10.506], [9.179, 8.994, 10.717], [10.487, 6.016, 0.056], [3.44, 6.047, 8.188], [2.193, 3.789, 1.886], [2.448, 9.625, 4.486]], "Lu": [[8.517, 10.383, 5.471], [0.845, 3.686, 8.261], [6.822, 0.508, 9.16], [4.865, 8.283, 2.224], [0.067, 0.555, 3.121], [7.578, 5.993, 5.38], [9.455, 1.436, 0.099], [1.761, 2.703, 5.115], [5.11, 0.704, 4.601], [4.684, 3.206, 9.935], [4.279, 6.174, 4.608], [7.445, 5.925, 1.501], [8.998, 8.15, 7.524], [1.629, 7.47, 2.156], [3.343, 0.902, 7.664], [9.268, 3.518, 2.919]], "O": [[8.549, 6.877, 10.701], [3.9, 10.29, 3.17], [7.146, 3.947, 2.26], [4.939, 10.057, 8.671], [0.95, 4.444, 6.12], [7.311, 3.968, 7.126], [7.997, 2.38, 9.698], [10.127, 4.868, 9.342], [5.803, 10.124, 1.534], [5.388, 1.889, 8.124], [1.74, 0.616, 4.518], [5.671, 7.722, 0.098], [1.306, 5.443, 1.139], [10.857, 7.027, 7.18], [9.349, 10.027, 3.497], [9.74, 2.981, 7.599], [10.574, 8.085, 9.444], [3.12, 4.303, 3.575], [1.663, 10.587, 8.662], [7.828, 6.398, 7.736], [5.652, 4.526, 4.881], [9.709, 1.438, 4.901], [2.155, 5.075, 9.196], [8.878, 8.03, 5.317], [7.141, 9.471, 6.874], [10.396, 9.879, 6.98], [3.24, 8.044, 0.921], [1.829, 8.476, 6.102], [0.282, 0.331, 0.978], [0.23, 2.052, 9.662], [9.883, 10.672, 9.549], [8.894, 1.482, 2.204], [2.575, 1.868, 1.193], [2.907, 2.161, 9.35], [10.559, 7.757, 1.264], [5.71, 7.344, 5.595], [7.772, 8.8, 9.273], [1.274, 1.808, 7.064], [5.442, 6.162, 2.649], [6.824, 10.479, 4.093], [8.445, 0.831, 7.308], [3.306, 10.477, 0.004], [8.209, 8.664, 1.756], [5.081, 7.41, 8.43], [8.794, 4.231, 4.856], [5.508, 1.473, 10.83], [0.64, 2.953, 3.022], [9.457, 4.834, 1.24], [2.985, 6.095, 6.289], [6.814, 4.983, 10.067], [0.293, 6.699, 3.867], [3.81, 2.241, 5.871], [6.638, 1.967, 5.517], [8.005, 10.764, 0.207], [4.99, 1.972, 2.896], [2.654, 7.902, 8.922], [4.104, 10.187, 5.995], [4.707, 4.521, 8.082], [0.933, 9.27, 3.239], [3.203, 7.741, 3.685], [8.255, 6.477, 3.348], [4.146, 4.031, 1.065]]}}, "structure_relaxed_by_dft": {"cubic_cell_side_angstrom": 10.842, "positions_angstrom": {"Hf": [[7.629, 10.513, 2.245], [8.512, 2.573, 5.979], [1.02, 8.753, 7.96], [5.435, 3.237, 6.57], [5.302, 8.815, 6.879], [9.561, 7.938, 3.308], [8.293, 4.118, 8.798], [0.995, 6.392, 5.693], [4.371, 0.67, 1.369], [10.393, 0.852, 7.879], [5.299, 3.949, 2.768], [6.813, 6.892, 9.428], [4.127, 8.722, 10.084], [1.677, 0.867, 10.484], [9.148, 8.962, 10.698], [10.509, 6.002, 10.816], [3.405, 6.051, 8.213], [2.204, 3.782, 1.889], [2.421, 9.587, 4.472]], "Lu": [[8.451, 10.329, 5.436], [0.89, 3.663, 8.255], [6.902, 0.402, 9.027], [4.885, 8.254, 2.28], [0.049, 0.562, 3.092], [7.553, 5.951, 5.368], [9.366, 1.483, 0.113], [1.757, 2.697, 5.088], [5.047, 0.697, 4.58], [4.828, 3.206, 9.911], [4.23, 6.102, 4.612], [7.403, 5.979, 1.469], [8.961, 8.141, 7.516], [1.625, 7.438, 2.145], [3.368, 0.906, 7.693], [9.256, 3.607, 2.879]], "O": [[8.545, 6.847, 10.6], [3.883, 10.233, 3.142], [7.14, 3.949, 2.2], [4.901, 10.024, 8.625], [0.987, 4.446, 6.134], [7.286, 3.952, 7.068], [7.929, 2.382, 9.626], [10.097, 4.879, 9.226], [5.76, 10.045, 1.456], [5.409, 1.859, 8.082], [1.762, 0.627, 4.46], [5.681, 7.595, 0.143], [1.321, 5.433, 1.159], [10.802, 7.011, 7.183], [9.277, 9.981, 3.443], [9.717, 2.958, 7.564], [10.536, 8.093, 9.414], [3.121, 4.272, 3.594], [1.579, 10.596, 8.641], [7.811, 6.348, 7.702], [5.658, 4.486, 4.86], [9.723, 1.382, 4.93], [2.01, 5.223, 9.217], [8.823, 7.998, 5.283], [7.085, 9.454, 6.89], [10.341, 9.843, 6.939], [3.254, 8.039, 0.942], [1.784, 8.451, 6.074], [0.227, 0.28, 0.932], [0.211, 2.061, 9.649], [9.716, 10.659, 9.459], [8.833, 1.513, 2.24], [2.535, 1.84, 1.247], [2.902, 2.238, 9.354], [10.499, 7.732, 1.241], [5.688, 7.306, 5.575], [7.7, 8.782, 9.263], [1.297, 1.796, 7.038], [5.434, 6.125, 2.677], [6.724, 10.347, 4.061], [8.386, 0.833, 7.262], [3.272, 10.446, 10.809], [8.106, 8.556, 1.774], [5.066, 7.382, 8.412], [8.806, 4.209, 4.858], [5.513, 1.421, 10.792], [0.635, 2.959, 3.005], [9.449, 4.783, 1.103], [2.962, 6.15, 6.323], [6.748, 4.928, 9.997], [0.303, 6.65, 3.851], [3.804, 2.218, 5.854], [6.624, 1.921, 5.471], [7.975, 10.708, 0.246], [4.999, 1.95, 2.864], [2.676, 7.953, 8.894], [4.036, 10.129, 5.982], [4.619, 4.482, 8.025], [0.877, 9.216, 3.248], [3.182, 7.707, 3.698], [8.325, 6.349, 3.319], [4.144, 4.0, 1.065]]}}, "run_times": ["melt and quench on the learned potential PET-MAD-S 1.6 (with VASP's single points, to correct its pressure), 6 runs (97 to 102 atoms): 7,637 to 9,762 s each on 4 vCPUs (AMD EPYC).", "r²SCAN+rVV10 relaxation in VASP, 6 runs (97 to 102 atoms): 2,198 to 4,480 s each on 16 vCPUs (AMD EPYC).", "r²SCAN response to a field in VASP, 4 runs (97 to 102 atoms): 3,892 to 5,695 s each on 16 vCPUs (AMD EPYC).", "r²SCAN+rVV10 force constants in VASP, 4 runs (97 to 102 atoms): 973 to 1,877 s each on 16 vCPUs (AMD EPYC, Intel Xeon).", "r²SCAN+rVV10 elastic constants in VASP, 6 runs (97 to 102 atoms): 1,584 to 3,346 s each on 16 vCPUs (AMD EPYC, Intel Xeon).", "HSE06 levels in VASP, 4 runs (97 to 102 atoms): 506 to 715 s each on 16 vCPUs (AMD EPYC).", "r²SCAN optical spectrum in VASP, 4 runs (97 to 102 atoms): 865 to 2,036 s each on 16 vCPUs (AMD EPYC, Intel Xeon)."]}